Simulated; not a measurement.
{"formula": "Li2Cr(CO3)(PO4)", "space_group": "P2_1", "property": "magnetic ground state among collinear orders", "method": {"name": "r²SCAN+U (U = 1 eV on Cr)", "program": "dft", "known_error": "On oxides and halides with a U in our tests, it told rightly whether a magnet has a net moment or is an antiferromagnet in 158 of 184, missed measured ordered moments by 0.3 μB on average, and gave an order to 10 of 11 that really have none. Its competing phases and elements may have used any of our builds. Put on one zero, their energies agreed within 0.13 meV per atom in nine of ten, but about one magnetic run in fifty ended in another state."}, "notes": ["The moments are spins alone, and a site's is that within a sphere whose radius is about 0.4 of its atom's shortest bond.", "In our tests on oxides, the gap in r²SCAN with a U missed measured ones by 0.5 eV on average, and was about as often too wide as too narrow."], "caution": "Some of these results are doubtful; see the notes after them.", "structure": {"cell": {"a": 4.977, "b": 6.304, "c": 8.227, "beta": 95.97}, "sites": [["Li", "2a", 0.2086, 0, 0.0999], ["Li", "2a", 0.2642, 0.2806, 0.7221], ["Cr", "2a", 0.2054, 0.4919, 0.3237], ["C", "2a", 0.3261, 0.4923, 0.047], ["P", "2a", 0.2707, 0.9954, 0.4176], ["O", "2a", 0.0738, 0.4901, 0.0782], ["O", "2a", 0.1341, 0.0141, 0.5733], ["O", "2a", 0.1635, 0.8073, 0.3074], ["O", "2a", 0.2094, 0.1838, 0.3009], ["O", "2a", 0.4002, 0.4645, 0.908], ["O", "2a", 0.4216, 0.467, 0.5392], ["O", "2a", 0.4952, 0.5199, 0.1764]], "relaxed_in": "r²SCAN+U (U = 1 eV on Cr)", "starting_structure": "a calculated one from the Materials Project"}, "values": {"magnetic_order": "antiferromagnetic", "kind_of_order_is_decided_in_this_method": true, "net_moment_μB_per_formula_unit": 0.0, "site_moments_μB": {"Cr": [2.44, -2.44]}, "list_of_orders": [{"order": "the ground state's order (spins opposed in half of the Cr–Cr pairs at 4.88 Å, all at 4.98 Å, half at 5.02 Å, all at 6.30 Å and half at 6.34 Å)", "energy_meV_per_magnetic_atom": -1.3}, {"order": "spins opposed in all of the Cr–Cr pairs at 4.88 Å, all at 4.98 Å, none at 5.02 Å, none at 6.30 Å and none at 6.34 Å", "energy_meV_per_magnetic_atom": -1.1}, {"order": "spins opposed in all of the Cr–Cr pairs at 4.88 Å, all at 4.98 Å, none at 5.02 Å, none at 6.30 Å and all at 6.34 Å", "energy_meV_per_magnetic_atom": -1.1}, {"order": "spins opposed in half of the Cr–Cr pairs at 4.88 Å, none at 4.98 Å, half at 5.02 Å, all at 6.30 Å and half at 6.34 Å", "energy_meV_per_magnetic_atom": -1.1}, {"order": "parallel spins", "energy_meV_per_magnetic_atom": 0}]}, "ground_state": {"method": "r²SCAN+U", "program": "dft", "energy_above_hull_meV_per_atom": 27}, "notes_on_the_results": {"notes": ["By their coarse meshes of k-points, the list's energies can be several meV off.", "Spins are opposed in half of the Cr–Cr pairs at 4.88 Å and in all at 4.98 Å. The spins form alternating (110) layers, 3.9 Å apart.", "This is the lowest state found from 11 collinear starts. The list's distances and energies, per Cr, are from rougher runs with fewer k-points, on the structure relaxed from parallel spins. With the full k-points, and relaxed only where that promised a gain, this state lies 1.3 meV per Cr below parallel spins. Relaxing this order promised next to no gain, so its structure is the one to which the parallel start relaxed. The list leaves out further states, from −0.7 up."]}}